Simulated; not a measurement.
{"formula": "Y2Fe2Ir3B4", "space_group": "Fmmm", "property": "electric field gradients and quadrupole couplings", "method": {"name": "r²SCAN", "program": "dft", "known_error": "These runs use the DFT code's usual PAW data, as the ground state did."}, "notes": ["The gradients are for atoms at rest. Vzz is the tensor's principal value of largest size. A coupling is the size of eQVzz/h, for the isotope's tabulated quadrupole moment Q (Stone, IAEA, INDC(NDS)-0833, 2021). A site's number counts its element's sites in the structure's order.", "Spin–orbit coupling is left out, which can move the gradients at and beside Ir. In our tests it moved some heavy elements' by next to nothing, and Bi's in Bi₂Se₃ by over half.", "The gradients are those of the magnetic state, whose order, uneven filling of the orbitals or slight distortion can give a site a gradient or an asymmetry that the structure's symmetry forbids. Where it makes a site's atoms differ, the largest is given. An NQR line leaves out the hyperfine field of that order, which would split it.", "The remaining notes are on the crystal's structure and ground state.", "r²SCAN puts the magnetic metals Cr, Fe and Co too low in energy beside many of their compounds, so one that has been made can seem unstable, most of all where that element is among its competing phases.", "r²SCAN can give a metal moments that are too large, or that the real one lacks, and can choose the wrong order."], "caution": "Some of these results are doubtful; see the notes after them.", "structure": {"cell": {"a": 5.33, "b": 9.733, "c": 11.403}, "sites": [["Y", "8i", 0, 0, 0.358], ["Fe", "8e", 0.25, 0.25, 0], ["Ir", "4a", 0, 0, 0], ["Ir", "8f", 0.25, 0.25, 0.25], ["B", "16m", 0, 0.162, 0.1275]], "relaxed_in": "r²SCAN", "starting_structure": "a calculated one from the Open Quantum Materials Database"}, "values": {"sites": {"Y": {"Vzz_1e21_V_per_m2": 7.27, "asymmetry": 0.78}, "Fe": {"Vzz_1e21_V_per_m2": -8.11, "asymmetry": 0.31}, "Ir1": {"Vzz_1e21_V_per_m2": 19.9, "asymmetry": 0.07, "Vzz_axis": "along a", "isotope": "191Ir", "quadrupole_coupling_size_MHz": 393, "highest_NQR_line_MHz": 196}, "Ir2": {"Vzz_1e21_V_per_m2": 25.7, "asymmetry": 0.85, "Vzz_axis": "along b", "isotope": "191Ir", "quadrupole_coupling_size_MHz": 507, "highest_NQR_line_MHz": 283}, "B": {"Vzz_1e21_V_per_m2": 1.0, "asymmetry": 0.72, "isotope": "11B", "quadrupole_coupling_size_MHz": 0.984, "highest_NQR_line_MHz": 0.532}}}, "ground_state": {"method": "r²SCAN", "program": "dft", "energy_above_hull_meV_per_atom": 42, "magnetic_order": "antiferromagnetic"}, "notes_on_the_results": {"notes": ["By Löwdin's projections in the DFT code, Ir1's d orbitals hold 7.86 electrons, and dxy + dx²−y² − (dxz + dyz)/2 − dz² is −0.33, with z along the axis of Vzz; Ir2's d orbitals hold 7.86 electrons, and dxy + dx²−y² − (dxz + dyz)/2 − dz² is −0.27, with z along the axis of Vzz. These counts move charge from anions to cations, so they compare only between sites with like neighbours, and to about 0.03 electron. A positive imbalance makes Vzz more positive, but uneven p orbitals, which aren't counted, often outweigh it.", "The gradient at Ir1 and Ir2 is less sure than the known error says.", "At Y, Fe and B, a coarser mesh of k-points may change the gradient by up to a quarter, or by 0.04 × 10²¹ V/m² where it is small.", "Where the asymmetry is near 1, Vzz's sign and axis say little."]}, "run_times": {"this_property": ["r²SCAN single point with electric field gradients (22 atoms, 800 k-points, spin-polarised): 4.3 min on 16 vCPUs (Intel Xeon).", "r²SCAN single point with electric field gradients on a coarser k-mesh as a check (22 atoms, 375 k-points, spin-polarised): 66 s on 16 vCPUs (Intel Xeon).", "r²SCAN single point (22 atoms, 384 k-points, spin-polarised): 1.8 min on 16 vCPUs (AMD EPYC).", "Together these used 1.9 vCPU-hours."]}}